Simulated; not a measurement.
{"formula": "Ga3AlP4", "space_group": "I-42m", "property": "thermal expansion", "method": {"name": "the quasi-harmonic approximation to first order (Grüneisen's relation), by finite displacements in r²SCAN", "program": "The DFT code for the forces and stresses, with our own scripts for the phonons and their sums", "known_error": "In our test of r²SCAN on 31 insulators without moments, mostly simple and all bonded in three dimensions, the mean coefficient near 300 K was typically 9% from the measured one, and nine in ten were within 20%, while the seven whose axes were compared, all uniaxial, were typically 1 × 10⁻⁶/K off along an axis and 4 at worst, which a crystal that expands more may exceed."}, "notes": ["The phonons are frozen waves at 3 special wavevectors, in supercells of up to 32 atoms, with the crystal pulled and pushed by up to 0.8%.", "The modes and the stiffness are kept as at 0 K, so above 300 K a real crystal's coefficient usually rises further than these do.", "The full quasi-harmonic approximation, which lets the crystal soften as it swells and here, as a simplification, takes each frequency as a straight line in the strain, tends to overshoot in insulators.", "The listed modes are at the volume of 0 K, and their Grüneisen parameters are for pressure from all sides. A single mode's is less sure than a group's, above all at a low frequency.", "Left out are defects, melting and other changes of phase, and any anharmonicity beyond the modes' shift with strain.", "A mean coefficient is over the directions, and at one temperature unless a range is named. The bulk moduli are Reuss's bound. Those at 0 and 300 K are the static lattice's at those temperatures' volumes, so they have only the softening that comes from swelling. The modes are grouped by frequency, and their Grüneisen parameters are weighted by heat capacity. Those, the thermal pressures and any compliances are at the volume of 0 K with zero-point motion, and the mean coefficient is the thermal pressure over three times the modulus there.", "Wavevectors q are in the reciprocal axes of the conventional cell.", "The remaining notes are on the crystal's structure and ground state.", "The gap in r²SCAN is typically 20 to 30% too narrow, by our tests."], "values": {"mean_linear_expansion_at_300_K_1e-6_per_K": 4.9, "expansion_by_axis_at_300_K_1e-6_per_K": {"a": 5.0, "b": 5.0, "c": 4.6}, "thermal_pressure_by_axis_at_300_K_MPa_per_K": {"a": 1.3, "b": 1.3, "c": 1.2}, "compliances_at_0_K_per_TPa": {"S11 + S12": 6.82, "S13": -2.99, "S33": 9.81}, "mean_linear_expansion_by_temperature_1e-6_per_K": {"100 K": 1.1, "200 K": 3.7, "300 K": 4.9, "400 K": 5.4, "500 K": 5.7, "700 K": 5.9, "1000 K": 6.0, "1300 K": 6.1}, "mean_linear_expansion_from_300_to_1000_K_1e-6_per_K": 5.8, "fully_quasi_harmonic_expansion_at_300_K_1e-6_per_K": 5.0, "mean_gruneisen_parameter_at_300_K": 0.73, "mean_frequency_by_third_of_the_modes_cm-1": {"lowest": 115, "middle": 286, "highest": 393}, "gruneisen_parameter_by_third_of_the_modes": {"lowest": 0.0, "middle": 1.1, "highest": 1.3}, "part_of_mean_expansion_by_third_of_the_modes_1e-6_per_K": {"lowest": -0.1, "middle": 2.4, "highest": 2.6}, "thermal_pressure_at_300_K_MPa_per_K": 1.3, "zero_point_swelling_percent_of_volume": 0.47, "volume_at_300_K_Å3_per_atom": 20.48, "density_at_300_K_g_per_cm3": 3.65, "static_bulk_modulus_GPa": 88, "bulk_modulus_at_0_K_GPa": 87, "bulk_modulus_at_300_K_GPa": 86, "heat_capacity_at_constant_pressure_at_300_K_J_per_K_mol_atoms": 21.5, "specific_heat_at_300_K_J_per_g_K": 0.478, "calculated_wavevectors": [{"at": "q = (1/4, 0, 1/4)", "percent_of_zone": 25.0, "modes_as_cm-1_and_gruneisen_parameter": [[58, 0.1], [69, 0.3], [102, 0.9], [114, -0.2], [126, 0.0], [128, 0.0], [137, -0.1], [153, 0.1], [165, 0.2], [239, 0.92], [249, 0.95], [263, 0.93], [330, 1.32], [338, 1.33], [341, 1.26], [350, 1.38], [352, 1.47], [357, 1.4], [367, 1.27], [382, 1.23], [383, 1.31], [423, 1.41], [438, 1.35], [450, 1.22]]}, {"at": "q = (1/4, 0, 3/4)", "percent_of_zone": 25.0, "modes_as_cm-1_and_gruneisen_parameter": [[81, -0.1], [100, 0.2], [109, -0.2], [113, -0.3], [114, -0.2], [126, -0.1], [138, -0.1], [147, 0.1], [164, 0.8], [223, 0.89], [252, 0.95], [265, 0.95], [336, 1.32], [345, 1.36], [348, 1.44], [349, 1.4], [350, 1.45], [360, 1.37], [369, 1.26], [375, 1.25], [383, 1.13], [423, 1.41], [434, 1.34], [448, 1.23]]}, {"at": "q = (1/2, 1/4, 1/4)", "percent_of_zone": 50.0, "modes_as_cm-1_and_gruneisen_parameter": [[92, -0.5], [95, -0.2], [102, -0.3], [108, -0.1], [114, 0.1], [126, -0.1], [134, 0.1], [154, 0.2], [193, 0.96], [230, 0.89], [245, 0.87], [251, 0.83], [334, 1.31], [343, 1.34], [347, 1.4], [348, 1.36], [350, 1.43], [360, 1.33], [368, 1.26], [377, 1.25], [382, 1.23], [423, 1.41], [435, 1.35], [444, 1.29]]}]}, "structure": {"cell": {"a": 5.459, "c": 10.918}, "sites": [["Ga", "2a", 0, 0, 0], ["Ga", "4d", 0, 0.5, 0.25], ["Al", "2b", 0, 0, 0.5], ["P", "8i", 0.2503, 0.2503, 0.375]], "relaxed_in": "r²SCAN", "starting_structure": "a calculated one from the Alexandria database"}, "ground_state": {"method": "r²SCAN", "program": "dft", "energy_above_hull_meV_per_atom": 3, "magnetic_order": "none"}, "notes_on_the_results": {"notes": ["As a check, another set that samples the zone more coarsely (3 special wavevectors, in supercells of up to 32 atoms) gives a mean coefficient of 4.8 × 10⁻⁶/K and a mean Grüneisen parameter of 0.72, both at 300 K. Along an axis the two sets' coefficients differ by up to 0.5 × 10⁻⁶/K. Both sets were chosen by the learned potentials PET-OMAD and PET-MAD, which give 4.5 and 5.9 × 10⁻⁶/K for the mean coefficient at 300 K, on structures that the potentials relaxed and DFT didn't.", "In the coarser set of wavevectors, the Grüneisen parameters of the groups of modes differ by up to 0.04, and their mean frequencies by up to 1%.", "Modes with a negative Grüneisen parameter cancel 6% of what the rest adds to the mean coefficient. In the coarser set that share is 9%.", "In DFT the crystal has no imaginary mode at the wavevectors that were calculated for these numbers, near the volume that zero-point motion gives it. It is stable throughout the zone in the learned potentials PET-OMAD, PET-MAD and PET-OMat, on structures that the potentials relaxed and DFT didn't.", "A separate calculation of its harmonic spectrum, by frozen waves, found no imaginary mode at its own wavevectors."]}, "run_times": {"this_property": ["The learned potential PET-OMAD, relaxation, and quasi-harmonic phonons in supercells (8-atom unit cell): 1.9 min on 4 vCPUs (AMD EPYC).", "The learned potential PET-MAD, relaxation, and quasi-harmonic phonons in supercells (8-atom unit cell): 2.8 min on 4 vCPUs (AMD EPYC).", "The learned potential PET-OMat, relaxation, and quasi-harmonic phonons in supercells (8-atom unit cell): 2.0 min on 4 vCPUs (AMD EPYC).", "r²SCAN single point, 14 runs (8 atoms, 147 k-points): 5 to 18 s each on 4 vCPUs (Intel Xeon), summing to 3.1 min.", "r²SCAN single point, 252 runs (32 atoms): from 13 s (32 k-points, 525 eV cutoff) to 74 s (45 k-points) on 16 vCPUs, summing to 2.5 h.", "Together these used 41 vCPU-hours."]}}